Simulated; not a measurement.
{"formula": "Th2S3", "space_group": "Pnma", "property": "relaxed structure and ground state", "method": {"name": "rVV10", "program": "VASP 6.6.1", "in_general": "The crystal is relaxed with density functional theory in VASP, a plane-wave PAW code, using rVV10, a nonlocal van der Waals functional, with spin. DFT starts from a learned potential's guess (PET-MAD or PET-OMat) where that lies near the starting structure, and from the starting structure too where the guess goes far. A few collinear magnetic orders are tried wherever a moment survives, and the relaxation keeps the starting symmetry unless such an order lowers it. All this is at 0 K, for perfectly ordered crystals, without zero-point energy, spin–orbit coupling or a Hubbard U. VASP gives the energies, forces and stresses, and our own optimiser moves the atoms and the cell, with the stress corrected for the finite cutoff."}, "notes": ["Thorium has no stable isotope, so this crystal is radioactive."], "structure": {"cell": {"a": 10.974, "b": 3.963, "c": 11.076}, "sites": [["Th", "4c", 0.0176, 0.25, 0.1839], ["Th", "4c", 0.1952, 0.25, 0.5149], ["S", "4c", 0.1248, 0.25, 0.9443], ["S", "4c", 0.2804, 0.25, 0.2029], ["S", "4c", 0.447, 0.25, 0.8763]], "relaxed_in": "rVV10", "starting_structure": "a calculated one from the Materials Project", "before_relaxation": {"space_group": "Pnma", "cell": {"a": 10.877, "b": 3.933, "c": 10.972}, "sites": [["Th", "4c", 0.0184, 0.25, 0.1841], ["Th", "4c", 0.1953, 0.25, 0.5145], ["S", "4c", 0.1241, 0.25, 0.9446], ["S", "4c", 0.2811, 0.25, 0.2023], ["S", "4c", 0.4469, 0.25, 0.8764]]}}, "values": {"volume_Å3_per_atom": 24.09, "density_g_per_cm3": 7.73, "formation_energy_eV_per_atom": -2.043, "band_gap_eV": 0.0, "magnetic_order": "none"}, "notes_on_the_results": {"notes": ["Relaxed Th₂S₃: space group Pnma, 20 atoms in the primitive cell, 24.09 Å³ per atom, 7.73 g/cm³", "Neighbours: Th1 has 7 S (2 at 2.89, 3 at 2.90 and 2 at 2.94 Å) and 2 Th at 3.96 Å. Th2 has 8 S (7 at 2.89 to 2.98 and 1 at 3.58 Å). S1 has 5 Th (3 at 2.90 and 2 at 2.91 Å). S2 has 5 Th (4 at 2.89 and 1 at 3.58 Å). S3 has 5 Th (2 at 2.94, 2 at 2.95 and 1 at 2.98 Å).", "Formation energy: −2.043 eV per atom, from fcc Th (space group Fm-3m) and orthorhombic S₈ (space group Fddd).", "Magnetism: no moments. No lower state came from starting with parallel spins. The first, coarse run had moments, which died in the relaxation.", "Band gap (rVV10): none, so it is a metal. The density of states at the Fermi level, averaged over about 0.1 eV, is 0.65 per eV per atom."]}, "run_times": {"this_calculation": ["VASP, rVV10 single point, 4 runs (20 atoms): from 2.4 min (48 k-points, light settings) to 3.7 min (90 k-points) on 32 vCPUs, summing to 12 min.", "The learned potential PET-OMat, finite-difference Hessian to precondition DFT's relaxation, 2 runs (20 atoms): 10 s each on 4 vCPUs (Intel Xeon).", "VASP, rVV10 relaxation, 2 runs (20 atoms, 40 k-points, spin-polarised, 5 steps): 12 to 24 min each on 32 vCPUs.", "VASP, rVV10 single point with band energies (20 atoms, 90 k-points, bands at 65 k-points): 5.3 min on 32 vCPUs (Intel Xeon).", "Together these used 28 vCPU-hours."]}}